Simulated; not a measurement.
{"formula": "FeRh6Cu", "space_group": "P4/mmm", "property": "magnetic ground state among collinear orders", "method": {"name": "r²SCAN", "program": "dft", "known_error": "On metals of V to Ni other than oxides and halides in our tests, it told rightly whether a magnet has a net moment or is an antiferromagnet in 82 of 96, made strong magnets' net moments 14% too large on average, and gave moments to 13 of 22 that have no magnetic order. Its competing phases and elements may have used any of our builds. Put on one zero, their energies agreed within 0.13 meV per atom in nine of ten, but about one magnetic run in fifty ended in another state."}, "notes": ["The moments are spins alone, and a site's is that within a sphere whose radius is about 0.4 of its atom's shortest bond.", "A label such as Rh1 counts that element's sites, in the structure's order.", "Moments that are too large can reverse the polarisation's sign, as they do in iron.", "r²SCAN puts the magnetic metals Cr, Fe and Co too low in energy beside many of their compounds, so one that has been made can seem unstable, most of all where that element is among its competing phases.", "In our tests r²SCAN made most magnetic metals' net moments too large, a few by over half. A weak moment can be several times too large, and even a large one may not be real."], "caution": "Some of these results are doubtful; see the notes after them.", "values": {"magnetic_order": "ferromagnetic", "kind_of_order_is_decided_in_this_method": true, "net_moment_μB_per_formula_unit": 5.48, "magnetisation_T": 0.6, "site_moments_μB": {"Fe": 3.38, "Rh1": 0.44, "Rh2": 0.31, "Rh3": 0.35, "Cu": 0.12}, "spin_polarisation_at_fermi_level_percent": -20, "list_of_orders": [{"order": "parallel spins", "energy_meV_per_magnetic_atom": 0}, {"order": "spins opposed in none of the Fe–Fe pairs at 3.77 Å and half at 7.55 Å", "energy_meV_per_magnetic_atom": 12.3}, {"order": "spins opposed in none of the Fe–Fe pairs at 3.77 Å and all at 7.55 Å", "energy_meV_per_magnetic_atom": 25}, {"order": "spins opposed in half of the Fe–Fe pairs at 3.77 Å and none at 7.55 Å", "energy_meV_per_magnetic_atom": 57}, {"order": "spins opposed in all of the Fe–Fe pairs at 3.77 Å and none at 7.55 Å", "energy_meV_per_magnetic_atom": 192}]}, "structure": {"cell": {"a": 3.773, "c": 7.533}, "sites": [["Fe", "1a", 0, 0, 0], ["Rh", "1c", 0.5, 0.5, 0], ["Rh", "1d", 0.5, 0.5, 0.5], ["Rh", "4i", 0, 0.5, 0.2493], ["Cu", "1b", 0, 0, 0.5]], "relaxed_in": "r²SCAN", "starting_structure": "a calculated one from the Alexandria database"}, "ground_state": {"method": "r²SCAN", "program": "dft", "energy_above_hull_meV_per_atom": 51}, "notes_on_the_results": {"notes": ["By their coarse meshes of k-points, the list's energies can be several meV off.", "The polarisation is averaged over about 0.1 eV, and is negative since it favours the minority spin.", "This is the lowest state found from nine collinear starts. The list's distances and energies, per Fe, are from rougher runs with fewer k-points, on the structure relaxed from parallel spins. With the two compared states relaxed and with the full k-points, the best other state of short period (spins opposed in none of the pairs at 3.77 Å and all at 7.55 Å) lies 18.5 meV per Fe higher. An order that turns over less often, as with two layers up and two down, or unevenly, as with one spin in four, lies closer to parallel spins, at +8.5 meV per Fe with the full k-points, but isn't counted as the best other state. The list leaves out further states, from +63 up."]}}